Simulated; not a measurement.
{"material": "amorphous Si₈₇Ba₁₃ oxynitride with 55% N", "nominal_atomic_percent": {"Ba": 5.27, "N": 32.7, "O": 26.76, "Si": 35.27}, "how_its_cells_were_made": "The learned potential PET-MAD-S 1.6 cooled 6 melts of about 100 atoms (starting temperature 3700 to 4000 K) at 82 to 87 K/ps, with its pressure corrected to DFT's, to 45% of their starting temperature, and then to 300 K in a few ps. VASP, in r²SCAN+rVV10 without spin, then relaxed each glass's atoms and volume at 0 K. Springs kept the hot anions from pairing. So fast a quench leaves more disorder than a real glass has, and the composition may really crystallise or unmix.", "cell": "Number 1 of 6. One cell's values scatter about the glass's.", "atoms_in_the_cell": {"Ba": 5, "N": 32, "O": 27, "Si": 35}, "structure": {"method": "A learned potential's quench, last relaxed in r²SCAN+rVV10 by our DFT code.", "cubic_cell_side_angstrom": 10.665, "positions_angstrom": {"Ba": [[3.93, 3.23, 3.16], [8.08, 4.72, 9.29], [5.91, 1.63, 9.43], [10.08, 0.79, 3.58], [4.72, 6.99, 5.55]], "N": [[9.04, 4.8, 4.79], [2.94, 8.83, 4.83], [5.95, 0.17, 1.61], [4.81, 1.96, 5.55], [8.84, 0.91, 0.96], [8.92, 3.55, 6.87], [7.31, 1.08, 6.54], [10.18, 1.01, 6.87], [4.5, 3.06, 7.95], [2.22, 0.88, 5.91], [1.5, 7.47, 9.52], [2.58, 3.56, 10.03], [3.07, 5.42, 8.22], [3.51, 4.43, 5.65], [6.4, 9.81, 4.66], [6.54, 7.27, 3.42], [3.9, 6.8, 0.04], [8.54, 1.91, 9.02], [4.15, 0.33, 3.86], [5.38, 4.55, 9.91], [1.52, 10.24, 2.8], [6.9, 6.6, 0.59], [3.82, 9.14, 1.82], [0.28, 5.25, 8.89], [1.48, 3.11, 7.54], [4.77, 10.33, 7.01], [3.44, 1.15, 0.6], [0.77, 5.19, 6.22], [0.74, 7.32, 4.24], [6.4, 3.8, 5.7], [1.58, 7.52, 1.6], [0.47, 2.23, 10.14]], "O": [[0.29, 9.44, 5.74], [7.92, 9.76, 2.73], [7.5, 4.74, 2.56], [1.52, 5.0, 3.06], [6.6, 8.44, 6.82], [1.53, 7.5, 6.87], [9.51, 6.34, 2.64], [10.66, 9.55, 8.5], [3.4, 6.7, 2.96], [1.62, 2.8, 1.78], [6.72, 1.64, 3.79], [4.82, 9.9, 9.89], [7.64, 7.46, 8.89], [9.62, 7.04, 7.31], [9.92, 3.72, 2.47], [8.79, 8.2, 4.51], [10.08, 8.78, 2.3], [0.85, 9.73, 0.21], [7.44, 6.09, 6.72], [2.52, 9.95, 8.74], [0.52, 5.14, 0.69], [5.22, 5.36, 1.87], [9.56, 7.07, 10.54], [0.37, 2.77, 5.16], [8.65, 9.33, 7.05], [7.8, 9.21, 0.15], [4.01, 7.94, 8.26]], "Si": [[8.06, 7.7, 7.3], [1.09, 3.6, 9.12], [1.05, 1.83, 6.46], [9.56, 1.54, 10.28], [2.17, 2.17, 0.3], [9.93, 7.68, 3.48], [6.64, 6.12, 2.27], [4.69, 3.45, 6.37], [3.02, 9.78, 3.39], [8.98, 4.89, 3.14], [7.99, 7.66, 10.45], [3.81, 0.58, 5.66], [7.65, 10.4, 1.25], [3.33, 7.57, 1.48], [1.47, 8.35, 5.43], [5.81, 0.27, 3.4], [10.25, 4.07, 5.78], [5.31, 5.83, 0.27], [7.35, 8.65, 3.83], [4.07, 9.57, 8.42], [7.81, 4.66, 6.0], [2.3, 4.53, 6.8], [0.39, 6.35, 7.39], [3.95, 4.14, 9.09], [0.92, 9.14, 1.73], [6.44, 10.04, 6.37], [6.48, 2.09, 5.38], [4.38, 10.43, 0.81], [8.74, 1.86, 7.34], [1.25, 9.18, 9.41], [10.14, 9.97, 7.04], [3.1, 6.87, 9.13], [0.35, 6.34, 10.25], [0.73, 4.15, 1.93], [1.76, 6.62, 3.08]]}}, "density": {"method": "The volume that VASP's r²SCAN+rVV10 gave after the learned potential's quench.", "known_error": "It was 4% from the measured density (root mean square) in 45 oxide glasses and dense films.", "g_per_cm3": 3.49}, "thermal_conductivity": {"method": "Calculated by the harmonic theory of Allen and Feldman, in r²SCAN+rVV10 without spin, by our plane-wave PAW DFT code. That relaxed the cell's atoms again at its volume, to 0.003 eV/Å, and found its force constants by perturbation theory, at 500 eV and Γ. They were interpolated to 4×4×4 wavevectors, with the long-ranged forces of the Born charges. A mode's diffusivity sums its couplings to the others by the heat flux, and we gave that sum's delta function a Gaussian's standard deviation of 1.6 meV, which is four spacings of the lower half of the modes. The modes have Bose–Einstein statistics, and the structure is frozen at every temperature. Anharmonicity, the long free paths of sound waves, any electrons' heat and a film's interfaces are left out.", "known_error": "It usually reads low, and it failed its check on films. For about 55 bulk oxide glasses at room temperature, it gave a median 0.8 of the measured value, and 0.65 to 1.1 for eight in ten. About a quarter of those were measured as diffusivities, which we multiplied by our own heat capacities. For 19 oxide and nitride films the median was 0.8 too, but that range was 0.5 to 1.6, and it predicted the changes between one laboratory's films no better than assuming none. In–Zn and In–Ga–Zn oxides read 0.45 to 0.75, and no oxide of Hf or Zr could be checked. Other temperatures are nearly unchecked, and the cold values can be much lower still, as Si₃N₄'s was at 100 K.", "at_300_k_w_per_m_k": 1.01, "along_x_y_and_z_at_300_k_w_per_m_k": [1.1, 0.965, 0.946], "by_temperature_w_per_m_k": {"100 K": 0.388, "150 K": 0.613, "200 K": 0.782, "250 K": 0.909, "300 K": 1.01, "400 K": 1.14, "500 K": 1.22, "600 K": 1.27}}, "dielectric_response": {"method": "Perturbation theory in r²SCAN+rVV10 by our DFT code, on a shifted 2×2×2 mesh, with the ions' part from the harmonic modes at Γ. One soft mode can dominate that part in a cell.", "known_error": "These weren't themselves checked against measurements. In 356 oxide cells both constants were a median 2% above those of a method in VASP, whose static constant erred by about 25% against measured oxides. That one was 1.6 to 1.8 times too high for five of nine films with much La or Zr, and only 0.4 to 0.6 of the four highest measured constants, those of Nb₂O₅, SrTa₂O₆, LaLuO₃ and a bismuth borate.", "electronic_dielectric_constant": 3.52, "static_dielectric_constant": 9.26, "mean_born_charges_e": {"Ba": 2.74, "N": -2.36, "O": -1.94, "Si": 3.26}}, "run_times": ["r²SCAN+rVV10 relaxation, perturbation theory with a field and Allen–Feldman sums in our DFT code (99 atoms): 335 s on 16 vCPUs (AMD EPYC)."]}